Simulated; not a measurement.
{"material": "monolayer α-In₂Se₃ (tetrahedral In down) on Sb(0001)", "family": "contacts to monolayer semiconductors", "design": {"channel": "tetra-down-In2Se3", "contact": "Sb", "face": null}, "system": "monolayer α-In₂Se₃ (tetrahedral In down) on Sb(0001)", "channel": "α-In₂Se₃ (tetrahedral In down)", "contact": "Sb", "contact_structure": "arsenic type", "contact_face": "(0001)", "method": "One unstrained sheet on a slab of the contact, relaxed in r²SCAN+rVV10 by our DFT code, with 0.1 eV of Gaussian smearing, from a structure that the learned potential PET-MAD had chosen and relaxed. The free sheet's HSE06 band edges, with spin–orbit shifts from r²SCAN in VASP, are placed by the electrostatic potential at the sheet's innermost atoms. The values are the cells' weighted mean.", "check_against_measurements": {"summary": "Against published spectra of 18 monolayers on clean conductors (such as those of Bruix et al.), hole barriers were 0.20 eV off (root mean square, and 0.64 at worst), and the change from one channel to another 0.13 eV off, while three monolayer transistors' electron barriers (Xing et al. and Liu et al.) were 0.16 to 0.63 eV under the calculated ones. The change from one contact to another is much less sure: in those spectra it was 0.23 eV off, no better than predicting no change (0.20), and in devices, mostly of thicker flakes that were calculated as one sheet, it was 0.34 eV off against 0.42, a gain that rests on one laboratory's series, with only 5 of 14 large calculated changes measured at half their size or more. One more measured contact gave no result, as its relaxation didn't settle. A later comparison, with one spectrum each of MoSSe, WSSe, PtTe₂, phosphorene, arsenene and PbI₂ (such as that of Sakano et al.), was worse: their hole barriers were 0.38 eV off (0.73 for phosphorene), and a change of channel 0.41 eV, against 0.73 for predicting none. Beyond those, only the dichalcogenides of Mo and W, PtSe₂, InSe and GaSe were compared. The other properties, the metallic compounds and most of the other contacts weren't.", "properties": {"electron barrier": {"bar": "missed, with an error of 0.23 eV in a change of contact in spectra, against 0.20 for predicting no change, though it met the bar in devices and, over all the spectra, for a change of channel", "least_change_taken_as_resolved": "0.45 eV"}, "hole barrier": {"bar": "missed, with an error of 0.23 eV in a change of contact in spectra, against 0.20 for predicting no change, though it met the bar in devices and, over all the spectra, for a change of channel", "least_change_taken_as_resolved": "0.45 eV"}}, "failed": {"a barrier's change between two contacts, against spectra": "an error in a change of 0.23 eV, against a bar of 0.40 and 0.20 for predicting no change, though it beat that against devices"}}, "limits": "This is an ideal, clean and static contact to an undoped sheet, unlike a metal that is evaporated straight onto one. The free sheet's edges are moved rigidly, which leaves out the contact's screening of the gap and the mixing of their states. Barriers read from transistors can be far lower. Only pure Fe, Co and Ni have spin, and no charge density wave is looked for, though a contact's free top layer can relax into one. The sheet can shift one thin slab's work function by up to about 0.3 eV.", "notes": ["its edges are moved with the potential at its middle, so once carriers enter a band that lies on one side, the barriers can be off by about 0.3 eV"], "definitions": "The electron barrier is the sheet's conduction edge less the Fermi level, and the hole barrier the Fermi level less its valence edge. The spacing is between the two facing planes of atoms. The work of separation parts the two without letting either relax.", "free_sheet": {"structure": "α", "lattice_A": [4.028, 4.028], "ionisation_energy_eV": 5.498, "electron_affinity_eV": 3.96}, "values": {"electron_barrier_eV": 0.205, "hole_barrier_eV": 1.332, "work_function_of_slab_underside_eV": 4.022, "vacuum_level_change_on_adding_sheet_eV": 1.514, "rigid_work_of_separation_J_per_m2": 0.225, "spacing_between_outer_planes_A": 3.531}, "cells": [{"contact_thickness": "6 planes", "contact_strains": [-0.0312, -0.0312], "area_A2": 182.65, "weight": 0.5, "values": {"electron_barrier_eV": 0.176, "hole_barrier_eV": 1.362, "work_function_of_slab_underside_eV": 3.999, "vacuum_level_change_on_adding_sheet_eV": 1.505, "rigid_work_of_separation_J_per_m2": 0.224, "spacing_between_outer_planes_A": 3.524}, "largest_force_eV_per_A": 0.031, "structure_from_learned_potential": {"cell_A": [[-4.028, 13.953, 0.0], [-10.07, -10.465, 0.0], [0.0, 0.0, 33.932]], "symbols": ["Se", "In", "Se", "In", "Se", "Se", "In", "Se", "In", "Se", "Se", "In", "Se", "In", "Se", "Se", "In", "Se", "In", "Se", "Se", "In", "Se", "In", "Se", "Se", "In", "Se", "In", "Se", "Se", "In", "Se", "In", "Se", "Se", "In", "Se", "In", "Se", "Se", "In", "Se", "In", "Se", "Se", "In", "Se", "In", "Se", "Se", "In", "Se", "In", "Se", "Se", "In", "Se", "In", "Se", "Se", "In", "Se", "In", "Se", "Sb", "Sb", "Sb", "Sb", "Sb", "Sb", "Sb", "Sb", "Sb", "Sb", "Sb", "Sb", "Sb", "Sb", "Sb", "Sb", "Sb", "Sb", "Sb", "Sb", "Sb", "Sb", "Sb", "Sb", "Sb", "Sb", "Sb", "Sb", "Sb", "Sb", "Sb", "Sb", "Sb", "Sb", "Sb", "Sb", "Sb", "Sb", "Sb", "Sb", "Sb", "Sb", "Sb", "Sb", "Sb", "Sb", "Sb", "Sb", "Sb", "Sb", "Sb", "Sb", "Sb", "Sb", "Sb", "Sb", "Sb", "Sb", "Sb", "Sb", "Sb", "Sb", "Sb", "Sb", "Sb", "Sb", "Sb", "Sb", "Sb", "Sb", "Sb", "Sb"], "positions_A": [[-20.542, -5.141, 20.205], [-20.526, -2.821, 21.446], [-20.51, -2.841, 23.947], [-18.504, -4.017, 25.666], [-20.536, -5.182, 26.926], [-22.515, -1.664, 20.155], [-22.531, 0.661, 21.388], [-22.526, 0.643, 23.892], [-20.521, -0.531, 25.62], [-22.548, -1.685, 26.903], [-24.555, 1.795, 20.128], [-24.585, 4.118, 21.386], [-24.55, 4.129, 23.89], [-22.532, 2.953, 25.58], [-24.545, 1.797, 26.887], [-18.477, -1.695, 20.216], [-18.491, 0.657, 21.403], [-18.498, 0.636, 23.906], [-16.483, -0.528, 25.616], [-18.499, -1.677, 26.932], [-20.504, 1.802, 20.135], [-20.543, 4.128, 21.377], [-20.525, 4.13, 23.882], [-18.503, 2.952, 25.565], [-20.513, 1.804, 26.89], [-22.576, 5.298, 20.156], [-22.581, 7.601, 21.446], [-22.541, 7.619, 23.946], [-20.52, 6.44, 25.608], [-22.531, 5.268, 26.903], [-16.477, 1.784, 20.12], [-16.5, 4.122, 21.344], [-16.49, 4.127, 23.851], [-14.47, 2.964, 25.56], [-16.48, 1.812, 26.879], [-18.531, 5.273, 20.114], [-18.512, 7.578, 21.396], [-18.51, 7.614, 23.899], [-16.497, 6.449, 25.559], [-18.495, 5.271, 26.876], [-20.556, 8.747, 20.212], [-20.507, 11.075, 21.452], [-20.516, 11.096, 23.953], [-18.506, 9.939, 25.621], [-20.508, 8.758, 26.93], [-12.484, 1.809, 20.129], [-12.504, 4.13, 21.391], [-12.461, 4.133, 23.894], [-10.444, 2.959, 25.614], [-12.468, 1.8, 26.887], [-14.487, 5.305, 20.11], [-14.477, 7.617, 21.374], [-14.47, 7.622, 23.878], [-12.467, 6.454, 25.604], [-14.491, 5.285, 26.872], [-16.508, 8.752, 20.134], [-16.482, 11.072, 21.39], [-16.489, 11.098, 23.894], [-14.483, 9.94, 25.58], [-16.486, 8.763, 26.887], [-18.506, 12.221, 20.165], [-18.509, 14.571, 21.381], [-18.501, 14.583, 23.884], [-16.483, 13.428, 25.582], [-18.487, 12.27, 26.908], [-9.086, 8.711, 16.645], [-9.067, -6.426, 16.679], [-0.012, -0.01, 16.684], [-4.041, -1.154, 16.684], [-8.063, -2.334, 16.71], [-3.011, 2.907, 16.684], [-7.028, 1.756, 16.684], [-11.077, 0.583, 16.711], [-2.021, 6.981, 16.708], [-6.035, 5.833, 16.648], [-10.058, 4.633, 16.648], [-5.063, 9.9, 16.676], [-7.704, 4.064, 15.085], [-11.757, 2.886, 15.108], [-2.687, 9.307, 15.134], [-6.72, 8.155, 15.08], [-10.756, 6.961, 15.081], [-5.722, 12.218, 15.099], [-5.727, -2.893, 15.108], [-9.74, -4.073, 15.135], [-0.675, 2.313, 15.1], [-4.693, 1.17, 15.103], [-8.727, -0.002, 15.139], [-3.672, 5.238, 15.107], [-8.391, 6.395, 12.664], [-12.419, 5.232, 12.664], [-3.356, 11.627, 12.664], [-7.384, 10.465, 12.664], [-7.384, -4.651, 12.664], [-2.35, 0.581, 12.664], [-6.377, -0.581, 12.664], [-10.405, -1.744, 12.664], [-11.412, -5.814, 12.664], [-5.37, 3.488, 12.664], [-9.398, 2.326, 12.664], [-4.364, 7.558, 12.664], [-7.049, 1.744, 11.094], [-11.076, 0.581, 11.094], [-2.014, 6.976, 11.094], [-6.042, 5.814, 11.094], [-10.07, 4.651, 11.094], [-5.035, 9.883, 11.094], [-9.063, 8.72, 11.094], [-9.063, -6.395, 11.094], [-4.028, 13.953, 11.094], [-4.028, -1.163, 11.094], [-8.056, -2.326, 11.094], [-3.021, 2.907, 11.094], [-7.72, 4.07, 8.573], [-11.748, 2.907, 8.573], [-2.685, 9.302, 8.573], [-6.713, 8.139, 8.573], [-10.741, 6.976, 8.573], [-5.706, 12.209, 8.573], [-5.706, -2.907, 8.573], [-9.734, -4.07, 8.573], [-0.671, 2.326, 8.573], [-4.699, 1.163, 8.573], [-8.727, 0.0, 8.573], [-3.692, 5.232, 8.573], [-6.377, -0.581, 7.0], [-10.405, -1.744, 7.0], [-1.343, 4.651, 7.0], [-5.37, 3.488, 7.0], [-9.398, 2.326, 7.0], [-4.364, 7.558, 7.0], [-8.391, 6.395, 7.0], [-12.419, 5.232, 7.0], [-3.356, 11.627, 7.0], [-7.384, 10.465, 7.0], [-7.384, -4.651, 7.0], [-2.35, 0.581, 7.0]]}, "structure_after_dft": {"cell_A": [[-4.028, 13.953, 0.0], [-10.07, -10.465, 0.0], [0.0, 0.0, 33.932]], "symbols": ["Se", "In", "Se", "In", "Se", "Se", "In", "Se", "In", "Se", "Se", "In", "Se", "In", "Se", "Se", "In", "Se", "In", "Se", "Se", "In", "Se", "In", "Se", "Se", "In", "Se", "In", "Se", "Se", "In", "Se", "In", "Se", "Se", "In", "Se", "In", "Se", "Se", "In", "Se", "In", "Se", "Se", "In", "Se", "In", "Se", "Se", "In", "Se", "In", "Se", "Se", "In", "Se", "In", "Se", "Se", "In", "Se", "In", "Se", "Sb", "Sb", "Sb", "Sb", "Sb", "Sb", "Sb", "Sb", "Sb", "Sb", "Sb", "Sb", "Sb", "Sb", "Sb", "Sb", "Sb", "Sb", "Sb", "Sb", "Sb", "Sb", "Sb", "Sb", "Sb", "Sb", "Sb", "Sb", "Sb", "Sb", "Sb", "Sb", "Sb", "Sb", "Sb", "Sb", "Sb", "Sb", "Sb", "Sb", "Sb", "Sb", "Sb", "Sb", "Sb", "Sb", "Sb", "Sb", "Sb", "Sb", "Sb", "Sb", "Sb", "Sb", "Sb", "Sb", "Sb", "Sb", "Sb", "Sb", "Sb", "Sb", "Sb", "Sb", "Sb", "Sb", "Sb", "Sb", "Sb", "Sb", "Sb", "Sb"], "positions_A": [[-20.536, -5.146, 20.216], [-20.525, -2.824, 21.456], [-20.512, -2.847, 23.963], [-18.504, -4.014, 25.676], [-20.54, -5.18, 26.94], [-22.514, -1.667, 20.163], [-22.53, 0.662, 21.388], [-22.528, 0.638, 23.898], [-20.522, -0.529, 25.619], [-22.553, -1.678, 26.912], [-24.554, 1.794, 20.126], [-24.582, 4.115, 21.387], [-24.552, 4.127, 23.896], [-22.532, 2.953, 25.574], [-24.546, 1.801, 26.894], [-18.48, -1.698, 20.227], [-18.489, 0.659, 21.406], [-18.5, 0.629, 23.914], [-16.481, -0.525, 25.615], [-18.499, -1.67, 26.945], [-20.503, 1.802, 20.137], [-20.539, 4.127, 21.38], [-20.528, 4.127, 23.89], [-18.503, 2.953, 25.555], [-20.513, 1.808, 26.896], [-22.574, 5.298, 20.163], [-22.572, 7.599, 21.456], [-22.543, 7.618, 23.963], [-20.522, 6.441, 25.611], [-22.533, 5.266, 26.913], [-16.477, 1.782, 20.118], [-16.497, 4.122, 21.342], [-16.493, 4.124, 23.854], [-14.469, 2.968, 25.551], [-16.479, 1.818, 26.882], [-18.532, 5.275, 20.114], [-18.505, 7.578, 21.405], [-18.517, 7.611, 23.914], [-16.498, 6.453, 25.553], [-18.493, 5.27, 26.882], [-20.551, 8.75, 20.224], [-20.503, 11.078, 21.462], [-20.521, 11.09, 23.97], [-18.506, 9.943, 25.623], [-20.507, 8.759, 26.945], [-12.483, 1.809, 20.131], [-12.502, 4.128, 21.396], [-12.461, 4.132, 23.905], [-10.443, 2.962, 25.614], [-12.471, 1.803, 26.893], [-14.483, 5.305, 20.109], [-14.475, 7.616, 21.377], [-14.473, 7.618, 23.887], [-12.468, 6.459, 25.604], [-14.495, 5.288, 26.878], [-16.508, 8.751, 20.137], [-16.476, 11.073, 21.392], [-16.493, 11.094, 23.901], [-14.485, 9.945, 25.574], [-16.486, 8.766, 26.896], [-18.506, 12.222, 20.172], [-18.506, 14.573, 21.382], [-18.504, 14.579, 23.892], [-16.481, 13.432, 25.576], [-18.484, 12.276, 26.917], [-9.083, 8.708, 16.578], [-9.063, -6.433, 16.633], [-0.005, -0.013, 16.649], [-4.042, -1.153, 16.646], [-8.062, -2.338, 16.672], [-3.006, 2.913, 16.648], [-7.018, 1.76, 16.636], [-11.07, 0.584, 16.673], [-2.023, 6.986, 16.668], [-6.038, 5.838, 16.579], [-10.051, 4.636, 16.586], [-5.067, 9.902, 16.626], [-7.699, 4.06, 15.034], [-11.757, 2.88, 15.076], [-2.685, 9.312, 15.105], [-6.717, 8.161, 15.025], [-10.759, 6.958, 15.03], [-5.724, 12.224, 15.07], [-5.728, -2.888, 15.073], [-9.742, -4.077, 15.109], [-0.674, 2.305, 15.071], [-4.682, 1.172, 15.073], [-8.722, -0.005, 15.112], [-3.664, 5.238, 15.07], [-8.391, 6.395, 12.623], [-12.419, 5.232, 12.623], [-3.356, 11.627, 12.623], [-7.384, 10.465, 12.623], [-7.384, -4.651, 12.623], [-2.35, 0.581, 12.623], [-6.377, -0.581, 12.623], [-10.405, -1.744, 12.623], [-11.412, -5.814, 12.623], [-5.37, 3.488, 12.623], [-9.398, 2.326, 12.623], [-4.364, 7.558, 12.623], [-7.049, 1.744, 11.07], [-11.076, 0.581, 11.07], [-2.014, 6.976, 11.07], [-6.042, 5.814, 11.07], [-10.07, 4.651, 11.07], [-5.035, 9.883, 11.07], [-9.063, 8.72, 11.07], [-9.063, -6.395, 11.07], [-4.028, 13.953, 11.07], [-4.028, -1.163, 11.07], [-8.056, -2.326, 11.07], [-3.021, 2.907, 11.07], [-7.72, 4.07, 8.629], [-11.748, 2.907, 8.629], [-2.685, 9.302, 8.629], [-6.713, 8.139, 8.629], [-10.741, 6.976, 8.629], [-5.706, 12.209, 8.629], [-5.706, -2.907, 8.629], [-9.734, -4.07, 8.629], [-0.671, 2.326, 8.629], [-4.699, 1.163, 8.629], [-8.727, 0.0, 8.629], [-3.692, 5.232, 8.629], [-6.377, -0.581, 7.068], [-10.405, -1.744, 7.068], [-1.343, 4.651, 7.068], [-5.37, 3.488, 7.068], [-9.398, 2.326, 7.068], [-4.364, 7.558, 7.068], [-8.391, 6.395, 7.068], [-12.419, 5.232, 7.068], [-3.356, 11.627, 7.068], [-7.384, 10.465, 7.068], [-7.384, -4.651, 7.068], [-2.35, 0.581, 7.068]]}}, {"contact_thickness": "8 planes", "contact_strains": [-0.0312, -0.0312], "area_A2": 182.65, "weight": 0.5, "values": {"electron_barrier_eV": 0.235, "hole_barrier_eV": 1.303, "work_function_of_slab_underside_eV": 4.044, "vacuum_level_change_on_adding_sheet_eV": 1.523, "rigid_work_of_separation_J_per_m2": 0.226, "spacing_between_outer_planes_A": 3.539}, "largest_force_eV_per_A": 0.011, "structure_from_learned_potential": {"cell_A": [[-4.028, 13.953, 0.0], [-10.07, -10.465, 0.0], [0.0, 0.0, 38.008]], "symbols": ["Se", "In", "Se", "In", "Se", "Se", "In", "Se", "In", "Se", "Se", "In", "Se", "In", "Se", "Se", "In", "Se", "In", "Se", "Se", "In", "Se", "In", "Se", "Se", "In", "Se", "In", "Se", "Se", "In", "Se", "In", "Se", "Se", "In", "Se", "In", "Se", "Se", "In", "Se", "In", "Se", "Se", "In", "Se", "In", "Se", "Se", "In", "Se", "In", "Se", "Se", "In", "Se", "In", "Se", "Se", "In", "Se", "In", "Se", "Sb", "Sb", "Sb", "Sb", "Sb", "Sb", "Sb", "Sb", "Sb", "Sb", "Sb", "Sb", "Sb", "Sb", "Sb", "Sb", "Sb", "Sb", "Sb", "Sb", "Sb", "Sb", "Sb", "Sb", "Sb", "Sb", "Sb", "Sb", "Sb", "Sb", "Sb", "Sb", "Sb", "Sb", "Sb", "Sb", "Sb", "Sb", "Sb", "Sb", "Sb", "Sb", "Sb", "Sb", "Sb", "Sb", "Sb", "Sb", "Sb", "Sb", "Sb", "Sb", "Sb", "Sb", "Sb", "Sb", "Sb", "Sb", "Sb", "Sb", "Sb", "Sb", "Sb", "Sb", "Sb", "Sb", "Sb", "Sb", "Sb", "Sb", "Sb", "Sb", "Sb", "Sb", "Sb", "Sb", "Sb", "Sb", "Sb", "Sb", "Sb", "Sb", "Sb", "Sb", "Sb", "Sb", "Sb", "Sb", "Sb", "Sb", "Sb", "Sb", "Sb", "Sb", "Sb", "Sb"], "positions_A": [[-11.412, 4.395, 24.218], [-11.402, 6.694, 25.514], [-11.372, 6.721, 28.015], [-9.352, 5.543, 29.661], [-11.355, 4.365, 30.967], [-13.406, 7.902, 24.296], [-13.383, 10.228, 25.529], [-13.371, 10.21, 28.03], [-11.361, 9.04, 29.741], [-13.389, 7.87, 31.008], [-15.37, 11.39, 24.239], [-15.396, 13.724, 25.453], [-15.387, 13.698, 27.957], [-13.377, 12.524, 29.69], [-15.407, 11.378, 30.98], [-9.387, 7.841, 24.258], [-9.338, 10.171, 25.501], [-9.348, 10.197, 28.003], [-7.337, 9.046, 29.668], [-9.331, 7.86, 30.988], [-11.345, 11.342, 24.27], [-11.356, 13.702, 25.449], [-11.359, 13.687, 27.954], [-9.338, 12.533, 29.663], [-11.348, 11.385, 30.996], [-13.369, 14.85, 24.188], [-13.399, 17.18, 25.426], [-13.384, 17.185, 27.931], [-11.359, 16.011, 29.608], [-13.365, 14.864, 30.947], [-7.349, 11.334, 24.206], [-7.358, 13.677, 25.434], [-7.335, 13.69, 27.939], [-5.314, 12.53, 29.64], [-7.32, 11.374, 30.962], [-9.35, 14.846, 24.167], [-9.371, 17.178, 25.405], [-9.347, 17.185, 27.909], [-7.328, 16.021, 29.632], [-9.344, 14.869, 30.934], [-11.391, 18.332, 24.161], [-11.366, 20.637, 25.443], [-11.367, 20.672, 27.947], [-9.357, 19.509, 29.617], [-11.356, 18.327, 30.928], [-3.319, 11.372, 24.186], [-3.355, 13.689, 25.451], [-3.314, 13.698, 27.955], [-1.293, 12.516, 29.641], [-3.308, 11.364, 30.95], [-5.356, 14.876, 24.201], [-5.376, 17.187, 25.481], [-5.321, 17.19, 27.982], [-3.303, 16.01, 29.694], [-5.331, 14.848, 30.958], [-7.349, 18.372, 24.193], [-7.344, 20.686, 25.449], [-7.327, 20.679, 27.953], [-5.326, 19.508, 29.699], [-7.36, 18.342, 30.948], [-9.361, 21.821, 24.185], [-9.352, 24.142, 25.44], [-9.348, 24.158, 27.944], [-7.343, 22.995, 29.646], [-9.351, 21.823, 30.947], [-9.063, 8.743, 20.729], [-9.05, -6.408, 20.708], [0.011, -0.002, 20.774], [-4.051, -1.148, 20.764], [-8.088, -2.32, 20.725], [-3.026, 2.887, 20.751], [-7.061, 1.751, 20.755], [-11.085, 0.578, 20.774], [-2.026, 6.946, 20.743], [-6.037, 5.807, 20.757], [-10.044, 4.665, 20.746], [-5.043, 9.883, 20.787], [-7.709, 4.073, 19.166], [-11.743, 2.907, 19.195], [-2.698, 9.302, 19.201], [-6.698, 8.144, 19.184], [-10.72, 6.977, 19.149], [-5.71, 12.208, 19.21], [-5.715, -2.885, 19.165], [-9.75, -4.075, 19.148], [-0.677, 2.301, 19.169], [-4.714, 1.162, 19.173], [-8.748, 0.018, 19.171], [-3.701, 5.213, 19.168], [-8.391, 6.395, 16.752], [-12.419, 5.232, 16.752], [-3.356, 11.627, 16.752], [-7.384, 10.465, 16.752], [-7.384, -4.651, 16.752], [-2.35, 0.581, 16.752], [-6.377, -0.581, 16.752], [-10.405, -1.744, 16.752], [-11.412, -5.814, 16.752], [-5.37, 3.488, 16.752], [-9.398, 2.326, 16.752], [-4.364, 7.558, 16.752], [-7.049, 1.744, 15.182], [-11.076, 0.581, 15.182], [-2.014, 6.976, 15.182], [-6.042, 5.814, 15.182], [-10.07, 4.651, 15.182], [-5.035, 9.883, 15.182], [-9.063, 8.72, 15.182], [-9.063, -6.395, 15.182], [-4.028, 13.953, 15.182], [-4.028, -1.163, 15.182], [-8.056, -2.326, 15.182], [-3.021, 2.907, 15.182], [-7.72, 4.07, 12.639], [-11.748, 2.907, 12.639], [-2.685, 9.302, 12.639], [-6.713, 8.139, 12.639], [-10.741, 6.976, 12.639], [-5.706, 12.209, 12.639], [-5.706, -2.907, 12.639], [-9.734, -4.07, 12.639], [-0.671, 2.326, 12.639], [-4.699, 1.163, 12.639], [-8.727, 0.0, 12.639], [-3.692, 5.232, 12.639], [-6.377, -0.581, 11.067], [-10.405, -1.744, 11.067], [-1.343, 4.651, 11.067], [-5.37, 3.488, 11.067], [-9.398, 2.326, 11.067], [-4.364, 7.558, 11.067], [-8.391, 6.395, 11.067], [-12.419, 5.232, 11.067], [-3.356, 11.627, 11.067], [-7.384, 10.465, 11.067], [-7.384, -4.651, 11.067], [-2.35, 0.581, 11.067], [-7.049, 1.744, 8.575], [-11.076, 0.581, 8.575], [-2.014, 6.976, 8.575], [-6.042, 5.814, 8.575], [-10.07, 4.651, 8.575], [-5.035, 9.883, 8.575], [-9.063, 8.72, 8.575], [-9.063, -6.395, 8.575], [-4.028, 13.953, 8.575], [-4.028, -1.163, 8.575], [-8.056, -2.326, 8.575], [-3.021, 2.907, 8.575], [-5.706, -2.907, 7.0], [-9.734, -4.07, 7.0], [-10.741, -8.139, 7.0], [-4.699, 1.163, 7.0], [-8.727, 0.0, 7.0], [-3.692, 5.232, 7.0], [-7.72, 4.07, 7.0], [-11.748, 2.907, 7.0], [-12.755, -1.163, 7.0], [-6.713, 8.139, 7.0], [-10.741, 6.976, 7.0], [-5.706, 12.209, 7.0]]}, "structure_after_dft": {"cell_A": [[-4.028, 13.953, 0.0], [-10.07, -10.465, 0.0], [0.0, 0.0, 38.008]], "symbols": ["Se", "In", "Se", "In", "Se", "Se", "In", "Se", "In", "Se", "Se", "In", "Se", "In", "Se", "Se", "In", "Se", "In", "Se", "Se", "In", "Se", "In", "Se", "Se", "In", "Se", "In", "Se", "Se", "In", "Se", "In", "Se", "Se", "In", "Se", "In", "Se", "Se", "In", "Se", "In", "Se", "Se", "In", "Se", "In", "Se", "Se", "In", "Se", "In", "Se", "Se", "In", "Se", "In", "Se", "Se", "In", "Se", "In", "Se", "Sb", "Sb", "Sb", "Sb", "Sb", "Sb", "Sb", "Sb", "Sb", "Sb", "Sb", "Sb", "Sb", "Sb", "Sb", "Sb", "Sb", "Sb", "Sb", "Sb", "Sb", "Sb", "Sb", "Sb", "Sb", "Sb", "Sb", "Sb", "Sb", "Sb", "Sb", "Sb", "Sb", "Sb", "Sb", "Sb", "Sb", "Sb", "Sb", "Sb", "Sb", "Sb", "Sb", "Sb", "Sb", "Sb", "Sb", "Sb", "Sb", "Sb", "Sb", "Sb", "Sb", "Sb", "Sb", "Sb", "Sb", "Sb", "Sb", "Sb", "Sb", "Sb", "Sb", "Sb", "Sb", "Sb", "Sb", "Sb", "Sb", "Sb", "Sb", "Sb", "Sb", "Sb", "Sb", "Sb", "Sb", "Sb", "Sb", "Sb", "Sb", "Sb", "Sb", "Sb", "Sb", "Sb", "Sb", "Sb", "Sb", "Sb", "Sb", "Sb", "Sb", "Sb", "Sb", "Sb"], "positions_A": [[-11.406, 4.393, 24.221], [-11.39, 6.695, 25.512], [-11.377, 6.718, 28.019], [-9.357, 5.546, 29.656], [-11.361, 4.367, 30.971], [-13.397, 7.898, 24.294], [-13.377, 10.226, 25.524], [-13.374, 10.205, 28.031], [-11.365, 9.041, 29.725], [-13.392, 7.873, 31.009], [-15.368, 11.388, 24.242], [-15.39, 13.725, 25.454], [-15.39, 13.694, 27.963], [-13.379, 12.525, 29.679], [-15.409, 11.381, 30.982], [-9.379, 7.846, 24.259], [-9.331, 10.177, 25.498], [-9.354, 10.192, 28.006], [-7.341, 9.047, 29.658], [-9.337, 7.864, 30.989], [-11.344, 11.346, 24.269], [-11.351, 13.704, 25.453], [-11.362, 13.683, 27.963], [-9.341, 12.533, 29.655], [-11.352, 11.385, 30.995], [-13.365, 14.852, 24.19], [-13.392, 17.181, 25.432], [-13.389, 17.181, 27.942], [-11.364, 16.013, 29.607], [-13.371, 14.864, 30.952], [-7.341, 11.337, 24.208], [-7.352, 13.678, 25.439], [-7.338, 13.686, 27.949], [-5.318, 12.531, 29.634], [-7.324, 11.375, 30.965], [-9.346, 14.847, 24.17], [-9.363, 17.18, 25.41], [-9.351, 17.182, 27.922], [-7.332, 16.024, 29.628], [-9.348, 14.87, 30.94], [-11.386, 18.334, 24.164], [-11.358, 20.64, 25.447], [-11.373, 20.667, 27.957], [-9.36, 19.512, 29.617], [-11.361, 18.33, 30.936], [-3.314, 11.372, 24.186], [-3.347, 13.688, 25.453], [-3.318, 13.696, 27.963], [-1.298, 12.518, 29.634], [-3.312, 11.366, 30.956], [-5.352, 14.875, 24.208], [-5.365, 17.187, 25.482], [-5.324, 17.189, 27.99], [-3.308, 16.014, 29.685], [-5.335, 14.85, 30.963], [-7.342, 18.373, 24.196], [-7.338, 20.687, 25.454], [-7.331, 20.676, 27.964], [-5.329, 19.511, 29.689], [-7.363, 18.345, 30.954], [-9.356, 21.821, 24.189], [-9.343, 24.144, 25.442], [-9.352, 24.153, 27.952], [-7.346, 22.997, 29.64], [-9.356, 21.827, 30.953], [-9.067, 8.745, 20.642], [-9.046, -6.4, 20.613], [0.021, 0.003, 20.705], [-4.052, -1.148, 20.693], [-8.081, -2.325, 20.629], [-3.017, 2.886, 20.678], [-7.059, 1.752, 20.692], [-11.078, 0.577, 20.705], [-2.017, 6.941, 20.664], [-6.032, 5.809, 20.693], [-10.041, 4.671, 20.67], [-5.041, 9.884, 20.727], [-7.702, 4.074, 19.11], [-11.735, 2.905, 19.135], [-2.699, 9.301, 19.147], [-6.692, 8.145, 19.128], [-10.716, 6.976, 19.069], [-5.706, 12.21, 19.16], [-5.708, -2.882, 19.086], [-9.75, -4.074, 19.062], [-0.672, 2.297, 19.101], [-4.714, 1.164, 19.116], [-8.744, 0.023, 19.108], [-3.7, 5.209, 19.107], [-8.391, 6.395, 16.663], [-12.419, 5.232, 16.663], [-3.356, 11.627, 16.663], [-7.384, 10.465, 16.663], [-7.384, -4.651, 16.663], [-2.35, 0.581, 16.663], [-6.377, -0.581, 16.663], [-10.405, -1.744, 16.663], [-11.412, -5.814, 16.663], [-5.37, 3.488, 16.663], [-9.398, 2.326, 16.663], [-4.364, 7.558, 16.663], [-7.049, 1.744, 15.105], [-11.076, 0.581, 15.105], [-2.014, 6.976, 15.105], [-6.042, 5.814, 15.105], [-10.07, 4.651, 15.105], [-5.035, 9.883, 15.105], [-9.063, 8.72, 15.105], [-9.063, -6.395, 15.105], [-4.028, 13.953, 15.105], [-4.028, -1.163, 15.105], [-8.056, -2.326, 15.105], [-3.021, 2.907, 15.105], [-7.72, 4.07, 12.675], [-11.748, 2.907, 12.675], [-2.685, 9.302, 12.675], [-6.713, 8.139, 12.675], [-10.741, 6.976, 12.675], [-5.706, 12.209, 12.675], [-5.706, -2.907, 12.675], [-9.734, -4.07, 12.675], [-0.671, 2.326, 12.675], [-4.699, 1.163, 12.675], [-8.727, 0.0, 12.675], [-3.692, 5.232, 12.675], [-6.377, -0.581, 11.118], [-10.405, -1.744, 11.118], [-1.343, 4.651, 11.118], [-5.37, 3.488, 11.118], [-9.398, 2.326, 11.118], [-4.364, 7.558, 11.118], [-8.391, 6.395, 11.118], [-12.419, 5.232, 11.118], [-3.356, 11.627, 11.118], [-7.384, 10.465, 11.118], [-7.384, -4.651, 11.118], [-2.35, 0.581, 11.118], [-7.049, 1.744, 8.676], [-11.076, 0.581, 8.676], [-2.014, 6.976, 8.676], [-6.042, 5.814, 8.676], [-10.07, 4.651, 8.676], [-5.035, 9.883, 8.676], [-9.063, 8.72, 8.676], [-9.063, -6.395, 8.676], [-4.028, 13.953, 8.676], [-4.028, -1.163, 8.676], [-8.056, -2.326, 8.676], [-3.021, 2.907, 8.676], [-5.706, -2.907, 7.111], [-9.734, -4.07, 7.111], [-10.741, -8.139, 7.111], [-4.699, 1.163, 7.111], [-8.727, 0.0, 7.111], [-3.692, 5.232, 7.111], [-7.72, 4.07, 7.111], [-11.748, 2.907, 7.111], [-12.755, -1.163, 7.111], [-6.713, 8.139, 7.111], [-10.741, 6.976, 7.111], [-5.706, 12.209, 7.111]]}}], "notes_on_the_results": {"notes": ["the sheet is polar, so its ionisation energy and affinity are those of the side that faces the contact; on the free sheet's far side the vacuum level differs from that side's by +1.36 eV, in r²SCAN", "in the slab's own method the sheet's conduction edge lies at +0.04 eV from the Fermi level, so with 0.1 eV of smearing electrons enter that band and hold the Fermi level there; the electron barrier uses HSE06's edge with its spin–orbit shift, which lies at +0.17 eV from that one"]}, "run_times": ["starting structure from the learned potential PET-MAD, 2 runs (137 to 161 atoms): 48 to 54 s each on 16 vCPUs (Intel Xeon).", "r²SCAN+rVV10 relaxation in our DFT code, 2 runs (137 to 161 atoms): 623 to 3,678 s each on 60 vCPUs (AMD EPYC, Intel Xeon).", "r²SCAN+rVV10 single point in our DFT code, 2 runs (137 to 161 atoms): 189 to 539 s each on 60 vCPUs (AMD EPYC).", "r²SCAN+rVV10 single points on the whole and its two parts in our DFT code, 2 runs (137 to 161 atoms): 471 to 1,032 s each on 60 vCPUs (AMD EPYC, Intel Xeon)."]}